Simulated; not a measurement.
{"series": "Core levels after adsorption of SiHCl3 on hydroxylated amorphous oxides", "what_changes": "the oxide", "about": "These values are gathered from the members' own records, and the series may have further members that aren't given here. A pair of members is compared in the methods that have both. The methods disagree on it if two put it in opposite orders, each by more than any stated margin, and it's otherwise too close to tell if one is within that margin. Signs are counted likewise. A percentage is null where the mean size is within the margin. Agreement between methods doesn't show that they're right.", "quantities": [{"quantity": "Si 2p3/2 binding energy from the clean face's vacuum level, in eV", "methods_and_checks": ["Plane-wave PAW DFT in VASP 6.6.1, as the difference of total energies with and without a core hole, corrected on a surface for the hole's periodic images. Each functional takes the same structure, which r²SCAN+rVV10 in our DFT code relaxed, mostly from a learned potential's proposal. Each element's binding energies are tied to one measured line, so the functionals' agreement on their size shows little, and it's their changes between members that test them. The runs have a frozen core, and on our test molecules r²SCAN's 2p shifts of Al, Si, P and S were on average 6 to 7% larger than all-electron PySCF's, by up to 0.6 eV, and some metals' were off by as large a share or more. A small shift whose initial- and final-state parts nearly cancel can be off by a larger one. A member with unlike atoms of an element gives the sort that its note names. Unless the quantity names an element, that atom can be of another element from one member to the next, as the one that binds comes first. Outside metals each face has its own zero, its vacuum level, so a change of binding energy between faces includes that of their potentials, and spectra wouldn't show it as it stands. Members can differ in their site and coverage, and their own records have the known errors."], "members": [{"member": "amorphous Al₂O₃ with 7.2 OH per nm²", "note": "2p3/2 of Si in SiHCl3, bonded to H and 3 Cl, and to O of the surface; its sort is unchecked against measurements", "r²SCAN": 108.08, "HSE06": 108.15, "PBEsol": 107.83}, {"member": "amorphous InGaZnO₄ with 6.9 OH per nm²", "note": "2p3/2 of Si in SiHCl3, bonded to H and 3 Cl, and to O of the surface; its sort is unchecked against measurements", "r²SCAN": 107.28, "HSE06": 107.43, "PBEsol": 107.03}], "agreement": {"margin": 0.1, "all methods": {"on_each_member's_sign": {"agree": 2, "disagree": 0}, "on_each_pair's_order": {"agree": 1, "disagree": 0}}, "HSE06 against r²SCAN": {"on_each_member's_sign": {"agree": 2, "disagree": 0}, "on_each_pair's_order": {"agree": 1, "disagree": 0}, "mean_difference": 0.11, "mean_absolute_difference_as_percent_of_the_mean_size": 0.1, "mean_absolute_difference_in_changes_between_members_as_percent_of_their_mean_size": 10.0}, "PBEsol against r²SCAN": {"on_each_member's_sign": {"agree": 2, "disagree": 0}, "on_each_pair's_order": {"agree": 1, "disagree": 0}, "mean_difference": -0.25, "mean_absolute_difference_as_percent_of_the_mean_size": 0.2, "mean_absolute_difference_in_changes_between_members_as_percent_of_their_mean_size": 0.0}}}, {"quantity": "shift from free SiHCl3's Si bonded to H and 3 Cl, in eV", "methods_and_checks": ["Plane-wave PAW DFT in VASP 6.6.1, as the difference of total energies with and without a core hole, corrected on a surface for the hole's periodic images. Each functional takes the same structure, which r²SCAN+rVV10 in our DFT code relaxed, mostly from a learned potential's proposal. Each element's binding energies are tied to one measured line, so the functionals' agreement on their size shows little, and it's their changes between members that test them. The runs have a frozen core, and on our test molecules r²SCAN's 2p shifts of Al, Si, P and S were on average 6 to 7% larger than all-electron PySCF's, by up to 0.6 eV, and some metals' were off by as large a share or more. A small shift whose initial- and final-state parts nearly cancel can be off by a larger one. A member with unlike atoms of an element gives the sort that its note names. Unless the quantity names an element, that atom can be of another element from one member to the next, as the one that binds comes first. Outside metals each face has its own zero, its vacuum level, so a change of binding energy between faces includes that of their potentials, and spectra wouldn't show it as it stands. Members can differ in their site and coverage, and their own records have the known errors."], "members": [{"member": "amorphous Al₂O₃ with 7.2 OH per nm²", "note": "2p3/2 of Si in SiHCl3, bonded to H and 3 Cl, and to O of the surface; counted from free SiHCl3's Si bonded to H and 3 Cl; its sort is unchecked against measurements", "r²SCAN": -1.46, "HSE06": -1.45, "PBEsol": -1.55}, {"member": "amorphous InGaZnO₄ with 6.9 OH per nm²", "note": "2p3/2 of Si in SiHCl3, bonded to H and 3 Cl, and to O of the surface; counted from free SiHCl3's Si bonded to H and 3 Cl; its sort is unchecked against measurements", "r²SCAN": -2.26, "HSE06": -2.17, "PBEsol": -2.35}], "agreement": {"margin": 0.1, "all methods": {"on_each_member's_sign": {"agree": 2, "disagree": 0}, "on_each_pair's_order": {"agree": 1, "disagree": 0}}, "HSE06 against r²SCAN": {"on_each_member's_sign": {"agree": 2, "disagree": 0}, "on_each_pair's_order": {"agree": 1, "disagree": 0}, "mean_difference": 0.05, "mean_absolute_difference_as_percent_of_the_mean_size": 2.7, "mean_absolute_difference_in_changes_between_members_as_percent_of_their_mean_size": 10.0}, "PBEsol against r²SCAN": {"on_each_member's_sign": {"agree": 2, "disagree": 0}, "on_each_pair's_order": {"agree": 1, "disagree": 0}, "mean_difference": -0.09, "mean_absolute_difference_as_percent_of_the_mean_size": 4.8, "mean_absolute_difference_in_changes_between_members_as_percent_of_their_mean_size": 0.0}}}, {"quantity": "Cl 2p3/2 binding energy from the clean face's vacuum level, in eV", "methods_and_checks": ["Plane-wave PAW DFT in VASP 6.6.1, as the difference of total energies with and without a core hole, corrected on a surface for the hole's periodic images. Each functional takes the same structure, which r²SCAN+rVV10 in our DFT code relaxed, mostly from a learned potential's proposal. Each element's binding energies are tied to one measured line, so the functionals' agreement on their size shows little, and it's their changes between members that test them. The runs have a frozen core, and on our test molecules r²SCAN's 2p shifts of Al, Si, P and S were on average 6 to 7% larger than all-electron PySCF's, by up to 0.6 eV, and some metals' were off by as large a share or more. A small shift whose initial- and final-state parts nearly cancel can be off by a larger one. A member with unlike atoms of an element gives the sort that its note names. Unless the quantity names an element, that atom can be of another element from one member to the next, as the one that binds comes first. Outside metals each face has its own zero, its vacuum level, so a change of binding energy between faces includes that of their potentials, and spectra wouldn't show it as it stands. Members can differ in their site and coverage, and their own records have the known errors."], "members": [{"member": "amorphous Al₂O₃ with 7.2 OH per nm²", "note": "2p3/2 of Cl in SiHCl3, bonded to Si; the mean of 1 at 203.65 and 2 at 204.84 in r²SCAN; its sort is unchecked against measurements", "r²SCAN": 204.44, "HSE06": 204.43, "PBEsol": 204.42}, {"member": "amorphous InGaZnO₄ with 6.9 OH per nm²", "note": "2p3/2 of Cl in SiHCl3, bonded to Si; the mean of 1 at 203.51 and 2 at 203.97 in r²SCAN; its sort is unchecked against measurements", "r²SCAN": 203.82, "HSE06": 203.83, "PBEsol": 203.75}], "agreement": {"margin": 0.1, "all methods": {"on_each_member's_sign": {"agree": 2, "disagree": 0}, "on_each_pair's_order": {"agree": 1, "disagree": 0}}, "HSE06 against r²SCAN": {"on_each_member's_sign": {"agree": 2, "disagree": 0}, "on_each_pair's_order": {"agree": 1, "disagree": 0}, "mean_difference": 0.0, "mean_absolute_difference_as_percent_of_the_mean_size": 0.0, "mean_absolute_difference_in_changes_between_members_as_percent_of_their_mean_size": 3.2}, "PBEsol against r²SCAN": {"on_each_member's_sign": {"agree": 2, "disagree": 0}, "on_each_pair's_order": {"agree": 1, "disagree": 0}, "mean_difference": -0.045, "mean_absolute_difference_as_percent_of_the_mean_size": 0.0, "mean_absolute_difference_in_changes_between_members_as_percent_of_their_mean_size": 8.1}}}, {"quantity": "shift from free SiHCl3's Cl bonded to Si, in eV", "methods_and_checks": ["Plane-wave PAW DFT in VASP 6.6.1, as the difference of total energies with and without a core hole, corrected on a surface for the hole's periodic images. Each functional takes the same structure, which r²SCAN+rVV10 in our DFT code relaxed, mostly from a learned potential's proposal. Each element's binding energies are tied to one measured line, so the functionals' agreement on their size shows little, and it's their changes between members that test them. The runs have a frozen core, and on our test molecules r²SCAN's 2p shifts of Al, Si, P and S were on average 6 to 7% larger than all-electron PySCF's, by up to 0.6 eV, and some metals' were off by as large a share or more. A small shift whose initial- and final-state parts nearly cancel can be off by a larger one. A member with unlike atoms of an element gives the sort that its note names. Unless the quantity names an element, that atom can be of another element from one member to the next, as the one that binds comes first. Outside metals each face has its own zero, its vacuum level, so a change of binding energy between faces includes that of their potentials, and spectra wouldn't show it as it stands. Members can differ in their site and coverage, and their own records have the known errors."], "members": [{"member": "amorphous Al₂O₃ with 7.2 OH per nm²", "note": "2p3/2 of Cl in SiHCl3, bonded to Si; the mean of 1 at -2.95 and 2 at -1.76 in r²SCAN; counted from free SiHCl3's Cl bonded to Si; its sort is unchecked against measurements", "r²SCAN": -2.16, "HSE06": -2.17, "PBEsol": -2.17}, {"member": "amorphous InGaZnO₄ with 6.9 OH per nm²", "note": "2p3/2 of Cl in SiHCl3, bonded to Si; the mean of 1 at -3.09 and 2 at -2.63 in r²SCAN; counted from free SiHCl3's Cl bonded to Si; its sort is unchecked against measurements", "r²SCAN": -2.79, "HSE06": -2.76, "PBEsol": -2.84}], "agreement": {"margin": 0.1, "all methods": {"on_each_member's_sign": {"agree": 2, "disagree": 0}, "on_each_pair's_order": {"agree": 1, "disagree": 0}}, "HSE06 against r²SCAN": {"on_each_member's_sign": {"agree": 2, "disagree": 0}, "on_each_pair's_order": {"agree": 1, "disagree": 0}, "mean_difference": 0.01, "mean_absolute_difference_as_percent_of_the_mean_size": 0.8, "mean_absolute_difference_in_changes_between_members_as_percent_of_their_mean_size": 6.3}, "PBEsol against r²SCAN": {"on_each_member's_sign": {"agree": 2, "disagree": 0}, "on_each_pair's_order": {"agree": 1, "disagree": 0}, "mean_difference": -0.03, "mean_absolute_difference_as_percent_of_the_mean_size": 1.2, "mean_absolute_difference_in_changes_between_members_as_percent_of_their_mean_size": 6.3}}}, {"quantity": "shift from the substrate's own line, of a surface atom that the species has changed, in eV", "methods_and_checks": ["Plane-wave PAW DFT in VASP 6.6.1, as the difference of total energies with and without a core hole, corrected on a surface for the hole's periodic images. Each functional takes the same structure, which r²SCAN+rVV10 in our DFT code relaxed, mostly from a learned potential's proposal. Each element's binding energies are tied to one measured line, so the functionals' agreement on their size shows little, and it's their changes between members that test them. The runs have a frozen core, and on our test molecules r²SCAN's 2p shifts of Al, Si, P and S were on average 6 to 7% larger than all-electron PySCF's, by up to 0.6 eV, and some metals' were off by as large a share or more. A small shift whose initial- and final-state parts nearly cancel can be off by a larger one. A member with unlike atoms of an element gives the sort that its note names. Unless the quantity names an element, that atom can be of another element from one member to the next, as the one that binds comes first. Outside metals each face has its own zero, its vacuum level, so a change of binding energy between faces includes that of their potentials, and spectra wouldn't show it as it stands. Members can differ in their site and coverage, and their own records have the known errors."], "members": [{"member": "amorphous Al₂O₃ with 7.2 OH per nm²", "note": "1s of surface O bonded to H and Al, and to Si of the species; its sort is unchecked against measurements", "r²SCAN": 2.28, "HSE06": 2.27, "PBEsol": 2.19}, {"member": "amorphous InGaZnO₄ with 6.9 OH per nm²", "note": "1s of surface O bonded to 2 Zn, and to Si of the species; its sort is unchecked against measurements", "r²SCAN": 1.11, "HSE06": 1.1, "PBEsol": 1.09}], "agreement": {"margin": 0.1, "all methods": {"on_each_member's_sign": {"agree": 2, "disagree": 0}, "on_each_pair's_order": {"agree": 1, "disagree": 0}}, "HSE06 against r²SCAN": {"on_each_member's_sign": {"agree": 2, "disagree": 0}, "on_each_pair's_order": {"agree": 1, "disagree": 0}, "mean_difference": -0.01, "mean_absolute_difference_as_percent_of_the_mean_size": 0.6, "mean_absolute_difference_in_changes_between_members_as_percent_of_their_mean_size": 0.0}, "PBEsol against r²SCAN": {"on_each_member's_sign": {"agree": 2, "disagree": 0}, "on_each_pair's_order": {"agree": 1, "disagree": 0}, "mean_difference": -0.055, "mean_absolute_difference_as_percent_of_the_mean_size": 3.2, "mean_absolute_difference_in_changes_between_members_as_percent_of_their_mean_size": 6.0}}}]}